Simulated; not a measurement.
{"formula": "TmNbO4", "space_group": "C2/c", "property": "Seebeck coefficient against doping and temperature", "of": {"carriers": "holes"}, "method": {"name": "Boltzmann equation at a constant relaxation time, on HSE06's bands without spin–orbit coupling, as our own script fitted them to its levels and r²SCAN's", "program": "Our DFT code and BoltzTraP2 26.3.1", "known_error": "In our only tests with gaps over 1 eV in r²SCAN, on three oxides and TiCoSb, whose gaps reach 2.2 eV, it fell short of all 14 measured coefficients, typically by a third. Those tests were with spin–orbit coupling."}, "notes": ["BoltzTraP2 interpolated the bands from 348 k-points that symmetry leaves distinct, and misses further points near the edges by about 2 meV.", "Each mass is that of one parabolic band with as many holes and the same conductivity or Seebeck coefficient.", "The values without an axis are for grains of all orientations side by side. In so low a symmetry the axes are the conductivity's principal ones, which are found anew at each doping and temperature.", "While one sign of carrier conducts, the coefficient depends on how the relaxation time changes with energy, and not on its length. The second set of values has scattering in proportion to the density of states, which in doped crystals missed measurements by more, nearly always falling short, and sometimes had the wrong sign.", "Doping only moves the Fermi level in the static crystal's bands, which is crude at 10²¹ per cm³. Phonon drag and polarons are left out, and whether the crystal can be so doped or so heated isn't calculated.", "The remaining notes are on the crystal's structure and ground state.", "Tm is calculated as trivalent, with its 4f electrons held in the core, so their moment and levels are left out. Its PAW file is pslibrary's, regenerated with an added f projector that was set by agreement with VASP.", "Tm's empty 4f level may really lie below the conduction band, and narrow the gap.", "The gap in r²SCAN is usually too narrow, unless a real 4f level lies inside it."], "caution": "Some of these results are doubtful; see the notes after them.", "structure": {"cell": {"a": 7.015, "b": 10.822, "c": 5.054, "beta": 132.14}, "sites": [["Tm", "4e", 0, 0.1281, 0.25], ["Nb", "4e", 0, 0.6097, 0.25], ["O", "8f", 0.1649, 0.2879, 0.663], ["O", "8f", 0.2499, 0.0322, 0.7934]], "relaxed_in": "r²SCAN", "starting_structure": "a calculated one from the Materials Project"}, "values": {"net_doping_per_cm3": [1e+18, 1e+19, 1e+20, 1e+21], "seebeck_coefficient_microvolt_per_K": {"300 K": [622, 424, 234, 97], "600 K": [739, 541, 346, 173], "900 K": [806, 608, 411, 224]}, "seebeck_coefficient_with_scattering_by_density_of_states_microvolt_per_K": {"300 K": [557, 360, 172, 24], "600 K": [653, 455, 259, 85], "900 K": [718, 520, 322, 137]}, "seebeck_coefficient_by_axis_microvolt_per_K": {"best conducting": {"300 K": [610, 412, 222, 86], "600 K": [720, 522, 327, 155], "900 K": [785, 587, 390, 204]}, "second": {"300 K": [638, 441, 250, 100], "600 K": [746, 548, 352, 172], "900 K": [807, 609, 412, 222]}, "third": {"300 K": [642, 445, 255, 134], "600 K": [799, 601, 406, 234], "900 K": [864, 665, 468, 275]}}, "conductivity_over_relaxation_time_1e18_per_ohm_m_s": {"300 K": [0.013, 0.13, 1.2, 10], "600 K": [0.01, 0.1, 0.98, 8.6], "900 K": [0.0077, 0.077, 0.76, 6.9]}, "conductivity_over_relaxation_time_by_axis_1e18_per_ohm_m_s": {"best conducting": {"300 K": [0.023, 0.23, 2.2, 16], "600 K": [0.016, 0.16, 1.5, 13], "900 K": [0.011, 0.11, 1.1, 9.6]}, "second": {"300 K": [0.012, 0.12, 1.2, 11], "600 K": [0.01, 0.1, 1.0, 9.1], "900 K": [0.0081, 0.081, 0.8, 7.3]}, "third": {"300 K": [0.0035, 0.035, 0.36, 3.5], "600 K": [0.0038, 0.038, 0.38, 4.0], "900 K": [0.0039, 0.039, 0.39, 4.0]}}, "fermi_level_below_the_valence_band_top_eV": {"300 K": [-0.12, -0.06, 0.0, 0.11], "600 K": [-0.31, -0.19, -0.07, 0.07], "900 K": [-0.54, -0.36, -0.18, 0.02]}, "conductivity_mass_in_electron_masses": {"300 K": [2.2, 2.2, 2.3, 2.8], "600 K": [2.8, 2.8, 2.9, 3.3], "900 K": [3.7, 3.7, 3.7, 4.1]}, "seebeck_mass_in_electron_masses": {"300 K": [2.7, 2.7, 2.8, 3.5], "600 K": [3.3, 3.4, 3.4, 3.8], "900 K": [3.8, 3.8, 3.8, 3.9]}, "highest_power_factor_over_relaxation_time_1e10_W_per_m_K2_s": {"300 K": 9.4, "600 K": 26, "900 K": 35}, "doping_at_that_power_factor_per_cm3": {"300 K": 1e+21, "600 K": 1e+21, "900 K": 1e+21}, "seebeck_coefficient_at_that_power_factor_microvolt_per_K": {"300 K": 97, "600 K": 173, "900 K": 224}, "with_a_coefficient_of_at_least_100_microvolt_per_K": {"highest_power_factor_over_relaxation_time_1e10_W_per_m_K2_s": {"300 K": 9.3}, "doping_at_that_power_factor_per_cm3": {"300 K": 9e+20}, "seebeck_coefficient_at_that_power_factor_microvolt_per_K": {"300 K": 100}}, "gap_of_these_bands_eV": 5.22}, "ground_state": {"method": "r²SCAN", "program": "our DFT code", "energy_above_hull_meV_per_atom": 0, "magnetic_order_without_4f_moments": "none"}, "notes_on_the_results": {"notes": ["The bands are r²SCAN's, corrected by a fit to HSE06's own levels at 64 k-points. Near the edges the fit misses a point that is left out of it by about 4 meV, on average.", "The bands have a gap of 5.22 eV, against a gap of 4.13 eV in r²SCAN. The 4f electrons of Tm are held in the core. That leaves out their moments, which would scatter the carriers, and their levels, which may lie in the gap and trap them.", "Within 0.3 eV of their top, the valence bands have maxima at Γ (one valley) and at a point near k = (0.32, 0.99, −0.36) (2 valleys, 0.15 eV lower). Here k is in the reciprocal axes of the conventional cell. Valleys with a barrier of under 15 meV between them count as one.", "These bands leave out spin–orbit coupling, which our DFT code can't give with the PAW files that we made to hold 4f in the core. It would change the coefficient wherever it splits or moves a band's edge. In VASP's r²SCAN, the bands have a gap of 4.10 eV with it, and a gap of 4.11 eV without.", "The highest power factor is sought among the dopings of 10¹⁷ to 10²¹ per cm³ that give the coefficient the carriers' own sign, and leave the Fermi level within 0.5 eV of the gap. At 300, 600 and 900 K it is still rising at one of those limits. At 300 K its coefficient is under 100 μV/K in size, so the carriers' own conduction of heat would leave a poor thermoelectric."]}, "run_times": {"this_property": ["Our DFT code, r²SCAN single point with band energies, 5 runs (12 atoms, 75 k-points): from 10 s (bands at 14 k-points) to 21 s (bands at 88 k-points) on 4 vCPUs (Intel Xeon), summing to 68 s.", "Our DFT code, r²SCAN single point with band energies (12 atoms, 75 k-points, bands at 234 k-points): 11 s on 16 vCPUs (AMD EPYC).", "Gaussian-process model of a hybrid's correction to the bands, 3 runs: 2 s each on 4 vCPUs (AMD EPYC), summing to 6 s.", "Our DFT code, HSE06 single point with band energies, 2 runs (12 atoms, 45 k-points, light settings): 2.3 min (bands at 20 k-points) and 2.4 min (bands at 28 k-points) on 16 vCPUs.", "BoltzTraP2, band interpolation and Boltzmann transport (12 atoms, 11 bands, 348 irreducible k-points): 10 s on 4 vCPUs (AMD EPYC).", "BoltzTraP2, band interpolation and search for valleys (12 atoms, 11 bands, 348 irreducible k-points): 5 s on 4 vCPUs (AMD EPYC).", "Together these used 83 vCPU-minutes."]}}